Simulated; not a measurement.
{"formula": "Mg5Rh2Pt", "space_group": "Pbam", "property": "relaxed structure and formation energy", "method": {"name": "r²SCAN", "program": "our DFT code", "known_error": "On alloys and other crystals with few anions or none in our tests, it missed measured formation enthalpies by 0.05 eV per atom and volumes by 1.5% on average. Its competing phases and elements may have used any of our builds. Put on one zero, their energies agreed within 0.13 meV per atom in nine of ten, but about one magnetic run in fifty ended in another state."}, "notes": ["A learned potential took the relaxation's first steps, and DFT finished it. No distortion of lower symmetry was looked for, except any that an order of spins or orbitals brings, so the crystal may be unstable against one.", "The values with spin–orbit coupling rest on a further run, with no atom moved. All the others leave it out. In our tests on six compounds, our DFT code and VASP differed by 0.01 eV per atom on average in the coupling's effect on the formation energy.", "The hull is built from a list of measured and predicted phases of these elements, in the same method. Most of those were relaxed by a learned potential and then loosely by DFT, which in a few left the potential's cell as it was.", "In our tests the cohesive energies of 22 transition metals missed by 0.4 eV per atom on average, and a compound carries its elements' errors in proportion.", "The states at the Fermi level are averaged over about 0.1 eV.", "A label such as Mg1 counts that element's sites, in the structure's order.", "The formation energy is relative to hcp Mg, fcc Rh and fcc Pt.", "Our list of phases has no other structure of this formula, so none was compared."], "structure": {"cell": {"a": 5.51, "b": 10.777, "c": 4.365}, "sites": [["Mg", "2a", 0, 0, 0], ["Mg", "4g", 0.1141, 0.2648, 0], ["Mg", "4h", 0.174, 0.608, 0.5], ["Rh", "4h", 0.1656, 0.8632, 0.5], ["Pt", "2c", 0, 0.5, 0]], "relaxed_in": "r²SCAN", "before_relaxation": {"source": "a calculated one from the Alexandria database", "space_group": "Pbam", "cell": {"a": 5.553, "b": 10.892, "c": 4.388}, "sites": [["Mg", "2a", 0, 0, 0], ["Mg", "4g", 0.1107, 0.2646, 0], ["Mg", "4h", 0.1744, 0.6084, 0.5], ["Rh", "4h", 0.1658, 0.8629, 0.5], ["Pt", "2c", 0, 0.5, 0]]}}, "values": {"formation_energy_eV_per_atom": -0.525, "energy_above_hull_meV_per_atom": 39, "cohesive_energy_eV_per_atom": 3.66, "band_gap_eV": 0.0, "states_at_fermi_level_per_eV_per_atom": 0.43, "unenhanced_sommerfeld_coefficient_mJ_per_K2_per_mol_of_atoms": 1.01, "density_g_per_cm3": 6.69, "volume_Å3_per_atom": 16.2, "magnetic_order": "none", "formation_energy_with_spin_orbit_eV_per_atom": -0.513, "band_gap_with_spin_orbit_eV": 0.0, "states_at_fermi_level_with_spin_orbit_per_eV_per_atom": 0.42, "dimensions_of_bonding": 3, "is_polar": false, "nearest_neighbours_Å": {"Mg–Pt": 2.61, "Mg–Rh": 2.71}, "neighbours": {"Mg1": "2 Pt at 2.76 Å, 4 Rh at 2.79 Å and 6 Mg (2 at 2.92 and 4 at 3.06 Å)", "Mg2": "1 Pt at 2.61 Å, 4 Rh (2 at 2.71 and 2 at 3.01 Å) and 7 Mg at 2.77 to 3.03 Å", "Mg3": "2 Pt at 2.65 Å, 4 Rh at 2.73 to 2.82 Å and 7 Mg at 3.00 to 3.06 Å", "Rh": "10 Mg at 2.71 to 3.01 Å", "Pt": "8 Mg (2 at 2.61, 4 at 2.65 and 2 at 2.76 Å) [cube]"}, "shortest_distances_of_other_pairs_Å": {"Rh–Pt": 3.21, "Rh–Rh": 3.47}, "lowest_mixture_of_other_formulas": [{"formula": "Mg2Rh", "space_group": "I4/mmm", "share_of_atoms": 0.562, "formation_energy_eV_per_atom": -0.429, "structure_is_from": "the Materials Project"}, {"formula": "Mg2RhPt", "space_group": "Fm-3m", "share_of_atoms": 0.25, "formation_energy_eV_per_atom": -0.736, "structure_is_from": "the Materials Project"}, {"formula": "Mg2Pt", "space_group": "I4/mcm", "share_of_atoms": 0.188, "formation_energy_eV_per_atom": -0.739, "structure_is_from": "the Materials Project"}], "energy_above_that_mixture_meV_per_atom": 39}, "notes_on_the_results": {"notes": ["No lower state came from starting with parallel or opposed spins."]}, "run_times": {"relaxation_and_ground_state": ["The learned potential PET-MAD, first guess at the structure, which DFT may not use (16 atoms): 19 s on 4 vCPUs (AMD EPYC).", "Our DFT code, r²SCAN single point, 3 runs (16 atoms): from 22 s (140 k-points, light settings) to 27 s (48 k-points, spin-polarised) on 4 vCPUs (Intel Xeon), summing to 73 s.", "Our DFT code, r²SCAN single point, 9 runs: from 8 s (16 atoms, 140 k-points, spin-polarised, light settings) to 23 s (32 atoms, 72 k-points, spin-polarised, light settings) on 16 vCPUs (AMD EPYC), summing to 1.9 min.", "Our DFT code, r²SCAN relaxation, 2 runs (16 atoms): 13 s (378 k-points, 4 steps) and 35 s (168 k-points, 5 steps) on 16 vCPUs.", "Our DFT code, r²SCAN single point with band energies (16 atoms, 180 k-points, bands at 177 k-points): 13 s on 16 vCPUs (AMD EPYC).", "Our DFT code, r²SCAN single point with density of states (16 atoms, 96 k-points, 768-point k-mesh for the density of states): 11 s on 16 vCPUs (AMD EPYC).", "Our DFT code, r²SCAN+SOC single point with density of states (16 atoms, 96 k-points, 768-point k-mesh for the density of states): 44 s on 16 vCPUs (Intel Xeon).", "Together these used 68 vCPU-minutes."]}}